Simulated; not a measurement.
{"formula": "Ca2RuSi2", "space_group": "C2/m", "property": "Mössbauer parameters", "of": {"nucleus": "99Ru"}, "method": {"name": "r²SCAN", "program": "dft", "known_error": "In our tests its isomer shifts missed 11 measured ones by 0.06 mm/s on average, of a range of 1.9."}, "notes": ["The parameters are for atoms at rest. Velocities are for the γ ray of 89.4 keV. The coupling is eQVzz, for the excited level's tabulated quadrupole moment Q of +231 mb (Stone, IAEA, INDC(NDS)-0833, 2021).", "The isomer shift is against Ru metal, from the density at the nucleus by a straight line that is fitted to the measured shifts of 11 sites. Four of those are complex ions, which we calculated in salts of our own choice. We haven't compared this nucleus's calculated couplings with measured ones."], "values": {"sites": {"Ru": {"isomer_shift_mm_per_s": -0.28, "quadrupole_coupling_mm_per_s": -0.25, "Vzz_1e21_V_per_m2": -3.19, "asymmetry": 0.13, "Vzz_axis": "towards a neighbouring Si"}}}, "structure": {"cell": {"a": 10.894, "b": 4.294, "c": 10.313, "beta": 120.61}, "sites": [["Ca", "4i", 0.0106, 0, 0.1763], ["Ca", "4i", 0.1862, 0, 0.603], ["Ru", "4i", 0.275, 0, 0.1227], ["Si", "4i", 0.336, 0, 0.9332], ["Si", "4i", 0.4913, 0, 0.3756]], "relaxed_in": "r²SCAN", "starting_structure": "a calculated one from the Alexandria database"}, "ground_state": {"method": "r²SCAN", "program": "dft", "energy_above_hull_meV_per_atom": 56, "magnetic_order": "none"}, "notes_on_the_results": {"notes": ["By Löwdin's projections, Ru's d orbitals hold 7.57 electrons, and dxy + dx²−y² − (dxz + dyz)/2 − dz² is −0.05, with z along the axis of Vzz. These counts move charge from anions to cations, so they compare only between sites with like neighbours, and to about 0.03 electron. A positive imbalance makes Vzz more positive, but uneven p orbitals, which aren't counted, often outweigh it."]}, "run_times": {"this_property": ["r²SCAN single point with electric field gradients, 2 runs (10 atoms): 13 s (900 k-points) and 29 s (2,160 k-points) on 16 vCPUs (AMD EPYC).", "r²SCAN single point (10 atoms, 480 k-points): 11 s on 16 vCPUs (AMD EPYC).", "Together these used 14 vCPU-minutes."]}}